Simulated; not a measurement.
{"formula": "LaB2C2", "space_group": "I4/mcm", "property": "plasma frequency and Fermi velocity", "method": {"name": "r²SCAN", "program": "The DFT code and BoltzTraP2 26.3.1", "known_error": "In our tests on 28 metals, its plasma frequencies missed the measured ones by 13% in the median and were mostly too high, most of all in the magnets Fe and FeSn, at 1.7 and 2.6 times the measured."}, "notes": ["BoltzTraP2 interpolated the bands from 2691 irreducible k-points. The sums over the Fermi surface are at 300 K, without spin–orbit coupling. The plasma frequency is Drude's, unscreened. All electrons are taken to have one mean free path λ, which isn't calculated. Correlations that make electrons heavier are left out."], "structure": {"cell": {"a": 5.388, "c": 8.008}, "sites": [["La", "4a", 0, 0, 0.25], ["B", "8h", 0.1378, 0.6378, 0], ["C", "8h", 0.3389, 0.8389, 0]], "relaxed_in": "r²SCAN", "starting_structure": "a calculated one from the Alexandria database"}, "values": {"plasma_frequency_eV": 4.56, "rms_fermi_velocity_1e5_m_per_s": 7.42, "resistivity_times_mean_free_path_1e-16_ohm_m2": 18.5, "lowest_plasma_frequency_eV": 3.86, "highest_plasma_frequency_eV": 4.87, "resistivity_times_mean_free_path_along_best_axis_1e-16_ohm_m2": 16.7, "resistivity_times_mean_free_path_along_worst_axis_1e-16_ohm_m2": 23.4}, "ground_state": {"method": "r²SCAN", "program": "dft", "energy_above_hull_meV_per_atom": 0, "magnetic_order": "none"}, "notes_on_the_results": {"notes": ["The plasma frequency is 4.87 eV in the ab plane and 3.86 along c, with a root mean square of 4.56. On their own k-mesh, these sums have 0.17 states per eV and atom at the Fermi level.", "The resistivity times λ is 16.7 × 10⁻¹⁶ Ω m² in the ab plane and 23.4 along c, with a harmonic mean of 18.5."]}, "run_times": {"this_property": ["r²SCAN single point with band energies (10 atoms, 400 k-points, bands at 66 k-points): 7 s on 4 vCPUs (AMD EPYC).", "r²SCAN single point with band energies, 8 runs (10 atoms, 400 k-points): from 7 s (bands at 163 k-points) to 22 s (bands at 2,691 k-points) on 16 vCPUs (AMD EPYC), summing to 84 s.", "BoltzTraP2, band interpolation and Boltzmann transport, 5 runs (10 atoms, 2 bands): from 7 s (66 irreducible k-points) to 53 s (2,691 irreducible k-points) on 4 vCPUs (Intel Xeon), summing to 87 s.", "Together these used 29 vCPU-minutes."]}}